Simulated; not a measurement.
{"film": "amorphous In–Zn oxide (In:Zn = 1:2)", "defect": "one added H", "method": "Plane-wave PAW DFT in VASP 6.6.1, with the potentials In_d, Ga_d_GW, Zn, O and H, at 450 eV, in a periodic amorphous cell of about 72 metal atoms, made self-consistent at the one k-point (¼, ¼, ¼). Each run begins with a rough one in PBEsol, which in a charged cell gives a BRMIX warning, as it starts from neutral atoms. Every run is a single point at a structure that r²SCAN relaxed in our DFT code, in a cell that a learned potential had quenched. A defect's structure is a minimum from a search about one site. It needn't be the lowest there, nor its charge the stable one. The cell has one defect for about 100 O, and a uniform background cancels any charge. Its O are matched to the perfect film's by the least movement, which also names any vacant site, and a distance from the defect is from the nearest of that site and its H. r²SCAN and LAK are meta-GGAs, and HSE06 is a screened hybrid. A shift is a core electron's binding energy, as XPS sees it, less its element's mean in the perfect cell. An initial-state shift has no hole, and is that of the depth of r²SCAN's 1s level, for the metals too. A shift with the hole comes from the cost in total energy of taking an electron from one atom's O 1s, In 3d, Ga 2p or Zn 2p shell and out of the cell, while the valence electrons relax, without spin, and the atoms and the other core electrons are held. That cost less the 1s level's depth is set against its mean over eight O, or two atoms of that metal, drawn at random from the perfect cell, and the difference is added to the initial-state shift. A defect's cell is aligned with the perfect one on the levels of the half of the atoms that lie furthest from the defect. The atoms described are any hydroxyl's O, the nearest metal to any H on metal and, where electrons are trapped, the nearby metal or pair of metals whose spheres gain most s electrons in r²SCAN. Beside an H, those must also match the metals that hold the electrons in our DFT code. If that leaves no O or no metal, the most changed one is added, which is that within 4 Å whose 1s level the defect moves most, up or down. In, Ga and Zn count as bonded to O within 2.65, 2.35 and 2.5 Å, and to H within 2.45, 2.2 and 2.25, and H to O within 1.3.", "film's_making": "The film is modelled by 7 cubic, periodic and stoichiometric cells of 156 atoms, with no surface and no hydrogen of their own. A learned potential cooled each from a melt, at 10 K/ps from 1,900 to 700 K, at no pressure. 1 more of this film's cells was dropped for beginning to crystallise. r²SCAN relaxed the cells to zero pressure, though a cube keeps a shear stress of about 1 GPa, and aged them: it put a vacancy (neutral, and +2) or a proton at each O, or a hydride beside each metal atom, relaxed, undid that and relaxed again, and kept any form that was over 0.04 eV lower with no O–O or metal–metal bond. A wider search can still find lower ones. A sputtered or ALD film isn't made so, and its structure may differ.", "known_errors": "An initial-state shift can have the wrong sign beside a defect: in our first 450 or so defects, r²SCAN's hole added 0.4 to 1.0 eV at a hydroxyl, and took 0.3 to 1.0 eV from a metal with trapped electrons, 0.2 ± 0.1 from a hydride's metal and 0.1 ± 0.2 from an O beside a vacancy. Beside a charged defect that was alone, with no free carriers, the shifts would be roughly 0.2 eV higher for each positive charge and lower for each negative one, which can be 100% of them, and that isn't added. The few drawn atoms leave the zero of the shifts with a hole unsure by about 0.04 eV, or 8% of a shift of 0.5 eV. In five defects' cells, a cutoff of 600 eV or four k-points moved r²SCAN's shifts by at most 0.01 eV, or 2% of their mean size. Between gases, such shifts were within about 5% of those of PySCF with all electrons, though each metal had only two or three gases. No larger cell was tried, and no second code has repeated a film.", "lab_check": "Against hydroxyls' measured O 1s shifts in eight crystalline hydroxides and oxyhydroxides, r²SCAN's were 14% (0.16 eV) off on average, mostly too small, which passes our bar of 25%. LAK's and HSE06's were 12% off. In amorphous InGaZnO₄, ZnGa₂O₄ and ZnAl₂O₄, seven separations of O 1s from a metal's line, less the same in that metal's own oxide, were 92% (0.23 eV) off in r²SCAN, which misses that bar, though the sources themselves scatter by 0.1 to 0.3 eV. The shifts of metal–metal bonds in GaSe and InSe had the right sign and were 33% too small, but are too few for a test. No shift at a vacancy or a hydride was checked.", "series": "XPS shifts: added H atoms in amorphous In–Zn oxide (In:Zn = 1:2)", "cell": {"name": "cell 2, site 96", "atoms_with_no_defect": "In24 Zn48 O84", "side_Å": 12.53, "film's_density_g/cm³": 6.17}, "charge": "−1", "hydrogen_is": "H on metal", "atoms_within_4_Å_of_the_defect_or_described_below,_by_their_numbers_in_this_cell,_xyz_in_Å": "H 156: 0.00 0.00 0.00; Zn 42: -0.20 1.66 -0.24; Zn 56: -0.52 -1.72 -0.29; In 20: 1.19 0.13 1.77; O 134: 1.36 -2.12 -0.22; O 135: -0.49 1.26 2.19; O 98: 0.63 1.52 -2.00; O 110: -1.63 -1.54 1.32; O 129: 2.66 0.96 0.58; O 96: -2.18 2.11 -0.15; Zn 33: -2.08 0.12 2.34; O 105: -2.02 -0.09 -2.72; O 150: -1.16 -2.63 -1.91; O 80: 1.20 -1.73 2.74; O 126: 0.48 3.46 0.44; Zn 49: -0.64 -1.25 -3.41; In 14: 2.49 1.04 -2.60; In 18: -3.28 1.07 -1.55; Zn 38: 2.33 -2.31 -1.87; Zn 63: -0.75 -2.49 2.78; Zn 48: 3.91 -0.36 -0.09", "about_this_form": ["This form came from a search for H on metal, which usually isn't the lowest at this charge: in r²SCAN a hydroxyl beside a metal–metal bond is often lower."], "atoms": [{"line": "O 1s of atom 135", "is": "the most changed O within 4 Å", "neighbours_(and_how_many_O_each_metal_has)": "Zn at 1.96 Å (4 O), In at 2.07 Å (4 O), In at 2.12 Å (6 O), Zn at 2.49 Å (4 O)", "from_the_defect_Å": 2.58, "in_the_perfect_film": "Zn at 2.04 Å (4 O), Zn at 2.05 Å (4 O), In at 2.08 Å (5 O), In at 2.26 Å (6 O)", "moved_from_there_Å": 0.43, "initial-state_shift_in_r²SCAN_eV": -0.06, "of_which_the_change_from_the_perfect_film_eV": -0.82, "shift_with_the_hole_eV": {"r²SCAN": -0.14, "LAK": -0.14, "HSE06": -0.15}}, {"line": "Zn 2p of atom 42", "is": "the nearest metal to an H on metal", "neighbours": "O at 1.95, 2.03, 2.04 and 2.49 Å; H at 1.69 Å; nearest metal In at 2.89 Å", "from_the_defect_Å": 1.69, "in_the_perfect_film": "O at 1.90, 2.02, 2.03 and 2.05 Å; nearest metal In at 3.01 Å", "moved_from_there_Å": 0.18, "initial-state_shift_in_r²SCAN_eV": 0.4, "of_which_the_change_from_the_perfect_film_eV": -0.08, "shift_with_the_hole_eV": {"r²SCAN": 0.13, "LAK": 0.09, "HSE06": 0.09}}], "other_atoms_within_4_Å": {"columns": "the atom (and its neighbours), its distance from the defect in Å, its initial-state shift in r²SCAN, and the change in that from the perfect film, in eV", "rows": ["Zn 56 (3 O and 1 H, was 3 O) 1.82 0.39 -0.37", "In 20 (4 O and 1 H, was 5 O) 2.13 0.36 -0.19", "O 134 (InZn2, was In2Zn2) 2.53 -0.40 -0.77", "O 98 (InZn2) 2.59 -0.21 -0.41", "O 110 (InZn3) 2.60 -0.01 -0.28", "O 129 (InZn2) 2.89 -0.10 -0.16", "O 96 (In2Zn2) 3.04 0.33 -0.01", "Zn 33 (4 O) 3.13 0.24 -0.22", "O 105 (In2Zn2) 3.39 -0.20 -0.05", "O 150 (Zn4) 3.45 -0.03 -0.20", "O 80 (In2Zn2) 3.45 0.60 -0.13", "O 126 (In2Zn2) 3.52 0.10 -0.03", "Zn 49 (4 O) 3.69 0.56 -0.07", "In 14 (4 O) 3.75 0.03 -0.16", "In 18 (5 O) 3.78 0.25 0.01", "Zn 38 (4 O) 3.78 -0.18 -0.29", "Zn 63 (4 O) 3.80 -0.21 -0.14", "Zn 48 (4 O) 3.92 -0.33 -0.06"]}, "initial-state_shifts_in_r²SCAN_of_the_cell's_84_O": {"mean_change_from_the_perfect_film_of_the_10_within_4_Å_eV": -0.29, "greatest_eV": {"here": 0.68, "at_the_same_sites_in_the_perfect_film": 0.76}, "number_over_+0.8_eV": {"here": 0, "at_the_same_sites_in_the_perfect_film": 0}}, "rough_addition_to_the_shifts_beside_the_defect_if_it_were_alone,_with_no_background_or_free_carriers,_as_a_point_charge_in_the_film's_calculated_static_permittivity_eV": -0.19, "mean_seconds_for_one_hole_on_16_vCPUs,_with_the_last_two_starting_from_r²SCAN's_orbitals": {"the start in PBEsol": 228, "r²SCAN": 554, "LAK": 867, "HSE06": 2390}, "run_times": ["r²SCAN ground state, with core levels and field gradients, in VASP, 2 runs (156 to 157 atoms): 508 to 560 s each on 16 vCPUs (AMD EPYC, Intel Xeon).", "single points with a core hole in r²SCAN, then LAK, then HSE06, in VASP, 2 runs (157 atoms): 3,801 to 4,280 s each on 16 vCPUs (AMD EPYC).", "LAK ground state, with core levels and field gradients, in VASP (157 atoms): 723 s on 16 vCPUs (AMD EPYC).", "HSE06 ground state, with core levels and field gradients, in VASP (157 atoms): 1,589 s on 16 vCPUs (Intel Xeon)."]}